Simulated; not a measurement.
{"formula": "Li2PbPuBr8", "space_group": "P-1", "property": "refractive index and optical absorption", "method": {"name": "r²SCAN+rVV10 by independent particles, moved to HSE06's gap, without excitons, local fields, phonons or spin–orbit coupling", "program": "dft", "known_error": "We have no test on magnets, and in our tests on 54 other crystals with direct gaps over 1.2 eV, it missed the refractive index measured below the gap by 3% on average."}, "notes": ["Spin–orbit coupling, which is left out, splits a partly filled f shell, and may change the gap and this spectrum markedly.", "The onsets share the error of HSE06's gap. We have no test on such magnets, and in our tests on four magnetic dioxides of actinides HSE06 missed the measured gap by 0.3 eV on average.", "Coordinates of k are in the reciprocal axes of the conventional cell.", "The remaining notes are on the crystal's structure and ground state.", "A partly filled 5f shell has several states in r²SCAN, and a calculation can end in one that is up to 0.1 eV per atom above the lowest, with another gap and another ranking of the magnetic orders.", "r²SCAN puts the filled 5f levels of plutonium too high and the empty ones too low, so the real gap may be much wider than r²SCAN's, as it was by 1.5 to 2 eV in our tests of three dioxides.", "r²SCAN+rVV10 can choose the wrong magnetic order, or give one to a crystal that really has none."], "caution": "Some of these results are doubtful; see the notes after them.", "structure": {"cell": {"a": 6.716, "b": 6.92, "c": 8.634, "alpha": 72.17, "beta": 89.82, "gamma": 78.62}, "sites": [["Li", "2i", 0.4585, 0.3532, 0.1768], ["Pb", "1a", 0, 0, 0], ["Pu", "1b", 0, 0, 0.5], ["Br", "2i", 0.0921, 0.2721, 0.2036], ["Br", "2i", 0.1246, 0.2383, 0.6689], ["Br", "2i", 0.3774, 0.7524, 0.5386], ["Br", "2i", 0.4174, 0.7384, 0.0685]], "relaxed_in": "r²SCAN+rVV10", "starting_structure": "a calculated one from the Alexandria database"}, "values": {"refractive_index_at_long_wavelengths": 2.04, "electronic_permittivity": 4.17, "refractive_index_at_589_nm": 2.04, "refractive_index_at_589_nm_by_polarisation": {"at 8° from c": 1.94, "at 22° from a": 2.0, "at 35° from b": 2.16}, "birefringence_at_long_wavelengths": 0.127, "birefringence_at_589_nm": 0.223, "abbe_number": null, "onset_of_direct_absorption_at_1_per_μm_eV": 1.66, "onset_above_band_gap_eV": 0.22, "onset_of_direct_absorption_at_10_per_μm_eV": 4.38, "direct_absorption_at_589_nm_per_μm": 4.8, "efficiency_of_an_ideal_solar_cell_0.5_μm_thick_by_direct_absorption_percent": 25.1}, "ground_state": {"method": "r²SCAN+rVV10", "program": "dft", "energy_above_hull_meV_per_atom": 44, "magnetic_order": "ferromagnetic", "kind_of_order_is_decided_in_this_method": false}, "notes_on_the_results": {"notes": ["Every transition is moved up by 0.75 eV, which makes the least direct gap 1.50 eV, as in HSE06. The band gap in HSE06 is 1.44 eV, and without a phonon or the flip of a spin nothing is absorbed between the two.", "The transition across r²SCAN+rVV10's least direct gap, at the zone-boundary point k = (0.5, 0, −0.5), is forbidden or nearly so: its Kane energy 2|p|²/m is under 0.01 eV. No transition at that point up to 3.0 eV higher has a mean Kane energy of 1 eV.", "Some polarisation reaches 1 per μm at 1.60 eV, and at 1.81 eV all of them do, a spread of 0.21 eV. The first polarisation lies at 47° from a and the last nearly perpendicular to the ab plane, 72° apart.", "Up to 8 eV, the mean ε₂, smoothed by 0.1 eV, has peaks of 1.1 at 1.9 eV, 0.96 at 2.5 eV and 7.0 at 5.9 eV.", "Light of 589 nm lies above the direct gap, so the index there is the real part of a complex one, which we haven't tested and which can change fast with the wavelength. The mean index doesn't rise from 656 nm to 486, where it is 2.27 and 2.03, so it has no Abbe number.", "Sunlight (AM1.5G) offers 31.4 mA/cm² above the band gap of 1.44 eV, of which a film 500 nm thick on a mirror, with no reflection at its front, absorbs 24.0 by direct transitions. With only the radiative loss of a perfect absorber with that gap, a film's efficiency would be 25.1%. That is as uncertain as the absorption near the edge.", "The shift exceeds the gap that it corrects, so the strength of the absorption near the edge is uncertain. Where that absorption is strong, the index is uncertain too, even at long wavelengths. In a magnet one shift for all transitions is crude, and those within an ion's own shell, which colour many such crystals, are missing. With Pb and Pu, spin–orbit coupling could lower the edge by anything from almost nothing to about 1.2 eV, and no value from this spectrum is corrected for that. If p, d or f levels of Pb and Pu form a band edge, spin–orbit coupling mixes them, which can brighten a weak or forbidden transition, though not one that parity forbids, and can shrink the spread between polarisations. r²SCAN+rVV10 misplaces the f levels of Pu, so the transitions from or to them are unreliable.", "The remaining notes are on the crystal's structure and ground state.", "The ground state's moments on plutonium are the spins alone, without the orbital moments that spin–orbit coupling brings. The real moments on plutonium, and their order, may be quite different, or they may vanish.", "The magnetic order is undecided, since the lowest states are too close to rank with confidence.", "The gap depends on the order: in r²SCAN+rVV10 and on the same k-points, another state, with opposed spins and no net moment, has a gap that is 0.11 eV wider."]}, "run_times": {"this_property": ["HSE06 single point with band energies, 2 runs (12 atoms, 18 k-points, bands at 7 k-points, spin-polarised): 14 to 18 min each on 16 vCPUs (Intel Xeon).", "PBEsol+U single point, 2 runs (12 atoms, 12 k-points, spin-polarised): 24 to 58 s each on 4 vCPUs (Intel Xeon).", "PBEsol+U single point (12 atoms, 12 k-points, spin-polarised): 18 s on 16 vCPUs (AMD EPYC).", "PBEsol+U search for the lowest filling of the orbitals (12 atoms, 12 k-points, spin-polarised, light settings): 2.0 min on 4 vCPUs (Intel Xeon).", "r²SCAN+rVV10 single point with independent-particle optics, 2 runs (12 atoms, 120 k-points, spin-polarised): 3.9 min (1 k-point for the optics, 32 empty bands) and 19 min (78 empty bands, k·p interpolation between the k-points) on 16 vCPUs (Intel Xeon).", "Together these used 15 vCPU-hours."]}}